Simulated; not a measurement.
{"formula": "MoNi3Pt", "space_group": "P-1", "property": "relaxed structure and formation energy", "method": {"name": "r²SCAN", "program": "dft", "known_error": "On magnetic metals in our tests, it missed measured formation enthalpies by 0.08 eV per atom and volumes by 2% on average. Its competing phases and elements may have used any of our builds. Put on one zero, their energies agreed within 0.13 meV per atom in nine of ten, but about one magnetic run in fifty ended in another state."}, "notes": ["A learned potential took the relaxation's first steps, and DFT finished it. No distortion of lower symmetry was looked for, except any that an order of spins or orbitals brings, so the crystal may be unstable against one.", "The values with spin–orbit coupling rest on a further run, with no atom moved and the spins started along c. All the others leave it out.", "The hull is built from a list of measured and predicted phases of these elements, in the same method. Most of those were relaxed by a learned potential and then loosely by DFT, which in a few left the potential's cell as it was.", "In our tests the cohesive energies of 22 transition metals missed by 0.4 eV per atom on average, and a compound carries its elements' errors in proportion.", "The states at the Fermi level are averaged over about 0.1 eV.", "A label such as Ni1 counts that element's sites, in the structure's order.", "The formation energy is relative to bcc Mo, ferromagnetic fcc Ni and fcc Pt.", "Our list of phases has no other structure of this formula, so none was compared."], "caution": "Some of these results are doubtful; see the notes after them.", "values": {"formation_energy_eV_per_atom": -0.049, "energy_above_hull_meV_per_atom": 104, "cohesive_energy_eV_per_atom": 5.1, "band_gap_eV": 0.0, "states_at_fermi_level_per_eV_per_atom": 1.08, "unenhanced_sommerfeld_coefficient_mJ_per_K2_per_mol_of_atoms": 2.54, "density_g_per_cm3": 12.43, "volume_Å3_per_atom": 12.49, "magnetic_order": "ferromagnetic", "kind_of_order_is_decided_in_this_method": false, "net_moment_μB_per_formula_unit": 1.08, "formation_energy_with_spin_orbit_eV_per_atom": -0.05, "band_gap_with_spin_orbit_eV": 0.0, "states_at_fermi_level_with_spin_orbit_per_eV_per_atom": 1.07, "dimensions_of_bonding": 3, "is_polar": false, "nearest_neighbours_Å": {"Mo–Mo": 2.48, "Ni–Ni": 2.52, "Ni–Pt": 2.53}, "neighbours": {"Mo": "2 Mo at 2.48 and 2.70 Å, 7 Ni at 2.53 to 2.69 Å and 3 Pt (1 at 2.66, 1 at 2.67 and 1 at 2.72 Å) [cuboctahedron]", "Ni1": "8 Ni at 2.52 to 2.68 Å, 2 Pt at 2.53 and 2.58 Å and 2 Mo at 2.53 and 2.67 Å [cuboctahedron]", "Ni2": "7 Ni at 2.53 to 2.61 Å, 3 Pt (1 at 2.54, 1 at 2.61 and 1 at 2.66 Å) and 2 Mo at 2.61 and 2.69 Å [cuboctahedron]", "Ni3": "6 Ni at 2.52 to 2.73 Å, 3 Pt (1 at 2.55, 1 at 2.62 and 1 at 2.64 Å) and 3 Mo (1 at 2.56, 1 at 2.62 and 1 at 2.66 Å) [cuboctahedron]", "Pt": "8 Ni at 2.53 to 2.66 Å, 3 Mo (1 at 2.66, 1 at 2.67 and 1 at 2.72 Å) and 1 Pt at 2.72 Å [cuboctahedron]"}, "lowest_mixture_of_other_formulas": [{"formula": "MoNi2Pt", "space_group": "Pnma", "share_of_atoms": 0.8, "formation_energy_eV_per_atom": -0.192, "structure_is_by_analogy": true}, {"formula": "Ni", "share_of_atoms": 0.2}], "energy_above_that_mixture_meV_per_atom": 104}, "structure": {"cell": {"a": 4.562, "b": 5.171, "c": 5.801, "alpha": 77.59, "beta": 75.08, "gamma": 72.73}, "sites": [["Mo", "2i", 0.0134, 0.2383, 0.4912], ["Ni", "2i", 0.191, 0.0569, 0.0923], ["Ni", "2i", 0.2001, 0.5489, 0.0939], ["Ni", "2i", 0.4049, 0.8439, 0.712], ["Pt", "2i", 0.4098, 0.337, 0.7078]], "relaxed_in": "r²SCAN", "before_relaxation": {"source": "a calculated one from the Alexandria database", "space_group": "P-1", "cell": {"a": 4.609, "b": 5.254, "c": 5.826, "alpha": 77.39, "beta": 75.18, "gamma": 72.52}, "sites": [["Mo", "2i", 0.0163, 0.2403, 0.4895], ["Ni", "2i", 0.1899, 0.0576, 0.0947], ["Ni", "2i", 0.2003, 0.5479, 0.0959], ["Ni", "2i", 0.4025, 0.8454, 0.7117], ["Pt", "2i", 0.4097, 0.3372, 0.7075]]}}, "notes_on_the_results": {"notes": ["The magnetic order is undecided, since the lowest states are too close to rank with confidence. DFT often gives a metal weak moments that the real one lacks, so this one's may not be real."]}, "run_times": {"relaxation_and_ground_state": ["The learned potential PET-OMat, first guess at the structure, which DFT may not use (10 atoms): 6 s on 4 vCPUs (AMD EPYC).", "r²SCAN single point, 2 runs (10 atoms): 26 s (240 k-points, light settings) and 44 s (80 k-points, spin-polarised) on 4 vCPUs (Intel Xeon).", "r²SCAN single point, 23 runs (spin-polarised): from 15 s (10 atoms, 288 k-points, light settings) to 2.2 min (20 atoms, 352 k-points) on 16 vCPUs (Intel Xeon), summing to 20 min.", "r²SCAN relaxation, 2 runs (spin-polarised): 39 s (10 atoms, 288 k-points, 6 steps) and 91 s (20 atoms, 352 k-points, 4 steps) on 16 vCPUs (Intel Xeon).", "r²SCAN single point, 17 runs (spin-polarised, light settings): from 1.9 min (20 atoms, 120 k-points) to 11 min (10 atoms, 240 k-points) on 16 vCPUs (Intel Xeon), summing to 74 min.", "r²SCAN single point with band energies, 2 runs (10 atoms, 704 k-points, bands at 437 k-points, spin-polarised): 87 to 92 s each on 16 vCPUs (Intel Xeon).", "r²SCAN single point with density of states (10 atoms, 175 k-points, 1,400-point k-mesh for the density of states, spin-polarised): 47 s on 16 vCPUs (Intel Xeon).", "r²SCAN+SOC single point with density of states (10 atoms, 175 k-points, 1,400-point k-mesh for the density of states): 2.4 min on 16 vCPUs (Intel Xeon).", "Together these used 27 vCPU-hours."]}}